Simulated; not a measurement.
{"material": "Pnma Co₂Si(001) on P6₃/mmc Hf₂S(0001)", "family": "joints between two conductors", "design": {"substrate": "Hf2S", "film": "Co2Si", "fit": 1}, "method": "One abrupt interface between two stoichiometric slabs in vacuum, at 0 K, with the film strained to the substrate. Indices are on the axes of each space group's standard setting. Each crystal was relaxed beforehand in r²SCAN+rVV10 in VASP. The learned potential PET-MAD ranked its faces and endings, and with D3 chose the arrangement, and but for magnetic metals and some other magnets set the film's thinning and inner displacements and each slab's far face, which DFT holds as they are. r²SCAN+rVV10 in our DFT code (PAW, 480 eV, dipole correction) relaxed up to 6 Å on each side of the interface, and the same atoms of each slab alone, for up to three pairs of endings. The values are those of the pair with the highest work of separation less the cost of its two cuts, which is the potential's less what the bare slabs gain in DFT.", "check_against_measurements": {"summary": "The works were compared with published values for 30 pairs. The 6 pairs of solid elements, whose values rest on estimated surface energies, were 0.27 J/m² off (root mean square), but the 24 of a metal on a carbide, nitride or boride, mostly measured as liquid drops and then raised by 28% (the median by which the solid metals' calculated surface energies exceed their liquids' measured surface tensions), were 1.3 J/m² too high on average, and their differences hardly beat predicting none (1.15 against 1.26 J/m²). The work functions of 41 faces, nearly all of elements, were 0.31 eV off, and 0.11 eV too low on average. Works between other compounds, and the distance, are unchecked. About a fifth of the library was added after this comparison: most of its magnets, ordered alloys and semimetals, every crystal of over 24 atoms, and those with Pr, Nd or a noble gas.", "properties": {"work of separation": {"bar": "missed, with an error in a change of 1.18 J/m², against a bar of 0.45 and 1.44 for predicting no change", "least_change_taken_as_resolved": "1.45 J/m²"}, "contact potential": {"bar": "missed, with an error in a change of 0.41 eV, against a bar of 0.30 and 0.82 for predicting no change", "least_change_taken_as_resolved": "0.45 eV"}}}, "warnings": ["Co₂Si is taken to have no magnetic order, and so has no spin here, whether or not r²SCAN would give it a moment.", "Nothing tests how far the two crystals would react in time, or whether this interface could be grown. Other faces, endings or oxygen contents can give very different values."], "substrate": {"formula": "Hf2S", "space_group": "P6_3/mmc", "lattice_lengths_A": [3.366, 3.366, 11.71], "face": "(0001)", "cells_in_the_ending": 1, "outer_planes_before_relaxing": "Hf, Hf at 2.3 Å", "on_the_relaxed_bare_face": "each element's outermost atom lies at a depth of 0.0 Å for Hf and 4.1 Å for S", "bare_work_function_eV": 4.49}, "film": {"formula": "Co2Si", "space_group": "Pnma", "lattice_lengths_A": [4.798, 3.659, 6.982], "face": "(001)", "cells_in_the_ending": 1, "outer_planes_before_relaxing": "CoSi, Co at 1.1 Å, Co at 1.5 Å, CoSi at 2.4 Å", "on_the_relaxed_bare_face": "each element's outermost atom lies at a depth of 0.0 Å for Co and 0.2 Å for Si", "note": "The lattice lengths are the unstrained crystal's, and the bare levels the strained film's.", "bare_work_function_eV": 4.79}, "fit": "4 cells of Co₂Si(001) on 7 of Hf₂S(0001), with [1-10] along [1-100], in 68.7 Å² and 138 atoms; the film is strained by +1.3% and −3.5% in the plane and +0.9% along its normal", "values": {"work_of_separation_J_per_m2": 4.55, "shortest_distance_across_A": 2.36, "contact_potential_eV": 0.29}, "standard_errors": {}, "definitions": {"work_of_separation_J_per_m2": "The energy to part the interface into two relaxed slabs, with the film still strained.", "shortest_distance_across_A": "The shortest distance between an atom of the substrate and one of the film.", "contact_potential_eV": "The film's work function less the substrate's, on the bare faces that join."}, "search": ["the learned potential PET-MAD, with D3's dispersion, relaxed 32 placings of 2 pairs of endings, and has a work of separation of 4.68 J/m² for this one", "Hf₂S ends, before relaxing and in one cell of its face, in Hf, Hf at 2.3 Å", "Co₂Si ends, before relaxing and in one cell of its face, in CoSi, Co at 1.1 Å, Co at 1.5 Å, CoSi at 2.4 Å"], "other_endings": [], "bonding": "shortest distance across 2.36 Å (Co–Hf, the film's atom first); contacts within 1.17 times their covalent radii and 0.7 Å of both atoms' shortest: Co–Hf 30.6 per nm² at 2.36–3.15 Å, Si–Hf 13.1 per nm² at 2.57–3.12 Å", "structure": {"cell_A": [[0.0, 5.83, 0.0], [-11.78, -2.915, 0.0], [0.0, 0.0, 38.4]], "symbols": "S Hf Hf S Hf Hf S Hf Hf S Hf Hf S Hf Hf S Hf Hf S Hf Hf S Hf Hf S Hf Hf S Hf Hf S Hf Hf S Hf Hf S Hf Hf S Hf Hf Co Si Co Co Si Co Co Si Co Co Si Co Co Si Co Co Si Co Co Si Co Co Si Co Co Si Co Co Si Co Co Si Co Co Si Co Co Si Co Co Si Co Co Si Co Co Si Co Co Si Co Co Si Co Co Si Co Co Si Co Co Si Co Co Si Co Co Si Co Co Si Co Co Si Co Co Si Co Co Si Co Co Si Co Co Si Co Co Si Co Co Si Co Co Si Co", "substrate_atoms": 42, "positions_from_the_learned_potential_A": [[-10.1, -0.0, 6.97], [-10.1, 1.94, 8.5], [-8.41, 0.97, 10.91], [-10.12, 0.0, 12.7], [-8.42, 1.0, 14.4], [-9.86, 1.97, 17.01], [-6.73, -0.0, 6.97], [-6.73, 1.94, 8.5], [-5.05, 0.97, 10.91], [-6.75, 0.03, 12.62], [-5.07, 0.99, 14.31], [-6.7, 2.19, 16.57], [-8.42, 2.91, 6.97], [-8.41, -0.97, 8.5], [-6.73, 3.89, 10.91], [-8.45, 2.92, 12.65], [-6.74, 3.95, 14.28], [-7.95, -0.66, 16.94], [-3.37, -0.0, 6.97], [-3.36, 1.94, 8.5], [-1.68, 0.97, 10.91], [-3.34, -0.02, 12.68], [-1.71, 0.92, 14.48], [-3.62, 1.76, 16.9], [-5.05, 2.91, 6.97], [-5.05, -0.97, 8.5], [-3.37, 3.89, 10.91], [-5.04, 2.92, 12.62], [-3.38, 3.81, 14.37], [-4.99, -1.02, 16.6], [-0.0, 5.83, 6.97], [-11.78, -0.97, 8.5], [-10.1, -1.94, 10.91], [-11.77, 2.91, 12.74], [-10.02, -1.92, 14.49], [-11.75, -1.14, 16.94], [-1.68, 2.91, 6.97], [-1.68, 4.86, 8.5], [-0.0, 3.89, 10.91], [-1.64, 2.89, 12.71], [-11.76, 0.98, 14.52], [-1.9, 4.59, 16.93], [-5.3, 2.48, 31.43], [-3.85, 0.71, 31.29], [-7.51, 2.31, 30.51], [-6.02, 0.48, 30.16], [-5.21, 2.41, 29.24], [-3.72, 0.54, 28.97], [-7.1, 1.85, 28.13], [-5.59, -0.05, 27.84], [-4.77, 1.88, 27.01], [-3.3, 0.06, 26.59], [-7.04, 1.76, 25.82], [-5.62, 0.02, 25.52], [-5.19, 2.36, 24.61], [-3.77, 0.62, 24.32], [-7.5, 2.32, 23.54], [-6.01, 0.5, 23.1], [-5.21, 2.45, 22.28], [-3.74, 0.55, 21.95], [-7.09, 1.82, 21.18], [-5.58, -0.05, 20.74], [-4.78, 1.94, 19.95], [-3.34, 0.13, 19.31], [-7.24, 1.76, 19.03], [-5.76, 0.33, 18.43], [-11.19, -1.89, 31.43], [-9.74, 2.17, 31.29], [-1.62, 0.86, 30.51], [-0.13, 4.85, 30.16], [-11.1, -1.96, 29.24], [-9.61, 2.0, 28.97], [-1.21, 0.4, 28.13], [-11.48, 1.41, 27.84], [-10.66, -2.49, 27.01], [-9.19, 1.52, 26.59], [-1.15, 0.3, 25.82], [-11.51, 1.48, 25.52], [-11.08, -2.01, 24.61], [-9.66, 2.08, 24.32], [-1.63, 0.86, 23.55], [-0.16, 4.87, 23.13], [-11.12, -1.94, 22.31], [-9.6, 1.97, 22.04], [-1.21, 0.4, 21.2], [-11.46, 1.4, 20.9], [-10.68, -2.53, 19.95], [-9.33, 1.43, 19.66], [-1.05, 0.27, 18.99], [-11.72, 1.22, 18.5], [-8.24, 0.3, 31.43], [-6.79, -1.47, 31.29], [-10.46, 0.13, 30.51], [-8.96, -1.71, 30.16], [-8.16, 0.22, 29.24], [-6.67, -1.65, 28.97], [-10.05, -0.33, 28.13], [-8.53, 3.6, 27.84], [-7.72, -0.3, 27.01], [-6.24, 3.71, 26.59], [-9.99, -0.43, 25.82], [-8.56, 3.66, 25.52], [-8.14, 0.18, 24.61], [-6.71, -1.56, 24.32], [-10.46, 0.13, 23.55], [-8.97, -1.7, 23.13], [-8.13, 0.23, 22.32], [-6.63, 4.18, 21.97], [-9.98, -0.39, 21.19], [-8.52, 3.57, 20.89], [-7.73, -0.35, 19.95], [-6.13, 3.81, 19.19], [-9.95, -0.51, 18.87], [-8.58, 3.51, 18.6], [-2.35, 4.67, 31.43], [-0.9, 2.9, 31.29], [-4.57, 4.5, 30.51], [-3.07, 2.66, 30.16], [-2.27, 4.6, 29.24], [-0.78, 2.72, 28.97], [-4.16, 4.04, 28.13], [-2.64, 2.14, 27.84], [-1.83, 4.07, 27.01], [-0.35, 2.25, 26.59], [-4.1, 3.94, 25.82], [-2.67, 2.21, 25.52], [-2.25, 4.55, 24.61], [-0.82, 2.81, 24.32], [-4.56, 4.51, 23.52], [-3.1, 2.68, 23.11], [-2.33, 4.65, 22.33], [-0.81, 2.73, 22.07], [-4.16, 4.06, 21.08], [-2.66, 2.14, 20.8], [-1.84, 4.13, 20.08], [-0.22, 2.26, 19.86], [-3.82, 3.78, 18.85], [-2.01, 2.34, 18.51]], "relaxed_positions_A": [[-10.1, -0.0, 6.97], [-10.1, 1.94, 8.5], [-8.41, 0.97, 10.91], [-10.11, -0.0, 12.69], [-8.4, 1.01, 14.38], [-9.9, 1.96, 16.97], [-6.73, -0.0, 6.97], [-6.73, 1.94, 8.5], [-5.05, 0.97, 10.91], [-6.74, 0.02, 12.61], [-5.07, 0.99, 14.34], [-6.74, 2.17, 16.64], [-8.42, 2.91, 6.97], [-8.41, -0.97, 8.5], [-6.73, 3.89, 10.91], [-8.44, 2.92, 12.64], [-6.74, 3.94, 14.29], [-8.02, -0.7, 16.87], [-3.37, -0.0, 6.97], [-3.36, 1.94, 8.5], [-1.68, 0.97, 10.91], [-3.35, -0.01, 12.67], [-1.71, 0.93, 14.47], [-3.56, 1.77, 16.9], [-5.05, 2.91, 6.97], [-5.05, -0.97, 8.5], [-3.37, 3.89, 10.91], [-5.04, 2.91, 12.62], [-3.37, 3.82, 14.38], [-5.02, -1.03, 16.64], [-0.0, 5.83, 6.97], [-11.78, -0.97, 8.5], [-10.1, -1.94, 10.91], [-11.77, 2.91, 12.73], [-10.02, -1.93, 14.48], [-11.76, -1.15, 16.91], [-1.68, 2.91, 6.97], [-1.68, 4.86, 8.5], [-0.0, 3.89, 10.91], [-1.65, 2.9, 12.7], [-11.76, 0.97, 14.5], [-1.87, 4.61, 16.91], [-5.31, 2.47, 31.51], [-3.86, 0.69, 31.37], [-7.53, 2.3, 30.58], [-6.03, 0.46, 30.23], [-5.22, 2.39, 29.31], [-3.73, 0.52, 29.05], [-7.11, 1.84, 28.2], [-5.6, -0.06, 27.91], [-4.78, 1.86, 27.09], [-3.31, 0.05, 26.67], [-7.06, 1.74, 25.89], [-5.63, 0.0, 25.6], [-5.21, 2.34, 24.69], [-3.78, 0.61, 24.4], [-7.5, 2.29, 23.61], [-6.01, 0.48, 23.17], [-5.23, 2.44, 22.32], [-3.76, 0.56, 22.0], [-7.12, 1.77, 21.28], [-5.6, -0.06, 20.76], [-4.86, 1.97, 19.96], [-3.36, 0.14, 19.33], [-7.22, 1.8, 19.13], [-5.77, 0.35, 18.44], [-11.2, -1.91, 31.51], [-9.75, 2.15, 31.37], [-1.64, 0.84, 30.58], [-0.14, 4.83, 30.23], [-11.11, -1.98, 29.31], [-9.62, 1.98, 29.05], [-1.22, 0.38, 28.2], [-11.49, 1.39, 27.91], [-10.67, -2.51, 27.09], [-9.2, 1.5, 26.67], [-1.17, 0.28, 25.89], [-11.52, 1.46, 25.6], [-11.1, -2.03, 24.69], [-9.67, 2.07, 24.4], [-1.64, 0.84, 23.61], [-0.15, 4.85, 23.19], [-11.13, -1.95, 22.36], [-9.61, 1.95, 22.1], [-1.22, 0.4, 21.25], [-11.46, 1.39, 20.93], [-10.69, -2.52, 19.94], [-9.33, 1.43, 19.7], [-1.1, 0.3, 19.02], [-11.76, 1.25, 18.56], [-8.26, 0.28, 31.51], [-6.81, -1.49, 31.37], [-10.47, 0.11, 30.58], [-8.98, -1.73, 30.23], [-8.17, 0.21, 29.31], [-6.68, -1.66, 29.05], [-10.06, -0.35, 28.2], [-8.55, 3.58, 27.91], [-7.73, -0.32, 27.09], [-6.26, 3.69, 26.67], [-10.0, -0.45, 25.89], [-8.58, 3.65, 25.6], [-8.15, 0.16, 24.69], [-6.72, -1.58, 24.4], [-10.46, 0.09, 23.6], [-8.98, -1.73, 23.19], [-8.15, 0.19, 22.39], [-6.64, 4.18, 22.03], [-9.97, -0.42, 21.23], [-8.52, 3.54, 20.92], [-7.73, -0.38, 19.95], [-6.11, 3.85, 18.98], [-9.97, -0.5, 18.89], [-8.59, 3.5, 18.61], [-2.37, 4.65, 31.51], [-0.92, 2.88, 31.37], [-4.58, 4.48, 30.58], [-3.09, 2.65, 30.23], [-2.28, 4.58, 29.31], [-0.79, 2.71, 29.05], [-4.17, 4.02, 28.2], [-2.66, 2.12, 27.91], [-1.84, 4.05, 27.09], [-0.37, 2.23, 26.67], [-4.11, 3.93, 25.89], [-2.69, 2.19, 25.6], [-2.26, 4.53, 24.69], [-0.83, 2.79, 24.4], [-4.57, 4.48, 23.58], [-3.11, 2.66, 23.16], [-2.35, 4.64, 22.39], [-0.82, 2.72, 22.13], [-4.18, 4.07, 21.12], [-2.68, 2.14, 20.82], [-1.86, 4.15, 20.14], [-0.23, 2.27, 19.91], [-3.79, 3.78, 18.89], [-1.99, 2.4, 18.53]], "largest_force_eV_per_A": 0.075}, "notes_on_the_results": {"warnings": ["Co₂Si relaxed to a volume 6% under that of the measured structure from which it started."]}, "run_times": ["structure search with the learned potential PET-MAD and D3 (138 atoms): 207 s on 16 vCPUs (Intel Xeon).", "r²SCAN+rVV10 relaxation of a slab in our DFT code, 3 runs (42 to 138 atoms): 71 to 973 s each on 16 vCPUs (Intel Xeon).", "r²SCAN+rVV10 single point of a slab in our DFT code, 3 runs (42 to 138 atoms): 76 to 632 s each on 16 vCPUs (AMD EPYC, Intel Xeon)."]}